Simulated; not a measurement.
{"formula": "NH4Li2Be2F7", "space_group": "Pnma", "property": "relaxed structure and formation energy", "method": {"name": "r²SCAN", "program": "dft", "known_error": "On oxides and halides in our tests, it missed measured formation enthalpies by 0.07 eV per atom and volumes by 1% on average. Its competing phases and elements may have used any of our builds. Put on one zero, their energies agreed within 0.13 meV per atom in nine of ten, but about one magnetic run in fifty ended in another state."}, "notes": ["The hull is built from a list of measured and predicted phases of these elements, in the same method. Most of those were relaxed by a learned potential and then loosely by DFT, which in a few left the potential's cell as it was.", "The formation energy leaves out zero-point energy, which matters with so much hydrogen, and in our tests those of compounds rich in N–H bonds lay 0.06 to 0.19 eV per atom below their measured enthalpies.", "A label such as H1 counts that element's sites, in the structure's order.", "Our list of phases has no other structure of this formula, so none was compared.", "The gap in r²SCAN is typically 20 to 30% too narrow, by our tests."], "values": {"formation_energy_eV_per_atom": -2.481, "energy_above_hull_meV_per_atom": 0, "cohesive_energy_eV_per_atom": 4.42, "band_gap_eV": 8.15, "gap_is_direct": true, "least_direct_gap_eV": 8.15, "density_g_per_cm3": 2.08, "volume_Å3_per_atom": 9.12, "magnetic_order": "none", "dimensions_of_bonding": 3, "is_polar": false, "nearest_neighbours_Å": {"N–H": 1.02, "Be–F": 1.53, "Li–F": 1.82}, "neighbours": {"Li": "4 F (2 at 1.82, 1 at 1.85 and 1 at 1.87 Å) [LiF₄ tetrahedron, angles 105 to 118°]", "Be": "4 F (2 at 1.53, 1 at 1.55 and 1 at 1.59 Å) [BeF₄ tetrahedron]", "N": "4 H (3 at 1.02 and 1 at 1.03 Å)", "H1 and H2": "1 N at 1.02 to 1.03 Å, facing 2 F at 2.13 to 2.18 Å (N–H···F 133 to 136°)", "H3": "1 N at 1.02 Å, facing 1 F at 2.11 Å (N–H···F 144°)", "F1": "2 Be at 1.59 Å (124° apart)", "F2 and F3": "1 Be at 1.53 Å and 1 Li at 1.82 Å", "F4": "1 Be at 1.55 Å and 2 Li at 1.85 and 1.87 Å"}, "shortest_distances_of_other_pairs_Å": {"Be–Be": 2.8, "Li–Be": 2.96, "Li–Li": 3.07}, "lowest_mixture_of_other_formulas": [{"formula": "NH4BeF3", "space_group": "P2_1/c", "share_of_atoms": 0.562, "formation_energy_eV_per_atom": -1.821, "structure_is_from": "Alexandria"}, {"formula": "Li2BeF4", "space_group": "R-3", "share_of_atoms": 0.438, "formation_energy_eV_per_atom": -3.331, "structure_is_from": "the Materials Project"}], "energy_above_that_mixture_meV_per_atom": 0}, "measured": ["Measured at an unlisted temperature: a = 10.024 Å, b = 12.288 Å and c = 4.937 Å (Gerrard and Weller, Chemistry of Materials, 2004; COD 4000387). The relaxed volume is 4.0% smaller. In the measured cell, the relaxed fractional coordinates put every atom but H within 0.29 Å of its measured place, and every H within 0.44 Å. A measured place of H is often rough, above all where it was found with X-rays, which hardly see H and put it too near the atom that it is bonded to.", "Measured: volume 9.50 Å³/atom (293 K, diffraction)."], "structure": {"cell": {"a": 10.065, "b": 11.958, "c": 4.85}, "sites": [["Li", "8d", 0.1561, -0.0004, 0.1857], ["Be", "8d", 0.093, 0.1328, 0.6829], ["N", "4c", 0.3521, 0.25, 0.2377], ["H", "4c", 0.2506, 0.25, 0.2533], ["H", "4c", 0.3939, 0.25, 0.4303], ["H", "8d", 0.1165, 0.6814, 0.6302], ["F", "4c", 0.1487, 0.25, 0.7839], ["F", "8d", 0.0544, 0.6247, 0.2395], ["F", "8d", 0.1092, 0.1263, 0.3692], ["F", "8d", 0.1754, 0.0382, 0.8194]], "relaxed_in": "r²SCAN", "before_relaxation": {"source": "a measured one from the Crystallography Open Database", "space_group": "Pnma", "cell": {"a": 10.024, "b": 12.288, "c": 4.937}, "sites": [["Li", "8d", 0.1519, 0, 0.2048], ["Be", "8d", 0.098, 0.1328, 0.7136], ["N", "4c", 0.3623, 0.25, 0.2305], ["H", "4c", 0.278, 0.25, 0.186], ["H", "4c", 0.361, 0.25, 0.412], ["H", "8d", 0.099, 0.687, 0.69], ["F", "4c", 0.1468, 0.25, 0.7955], ["F", "8d", 0.0446, 0.6188, 0.1898], ["F", "8d", 0.1089, 0.1203, 0.4086], ["F", "8d", 0.1897, 0.0503, 0.8588]]}}, "notes_on_the_results": {"notes": ["DFT reaches this structure both by itself and after a learned potential has taken the relaxation's first steps. No distortion of lower symmetry was looked for, except any that an order of spins or orbitals brings, so the crystal may be unstable against one.", "Through its 4 F, Li shares corners with 2 Li (Li–F–Li 112°) and 4 Be. Through its 4 F, Be shares corners with 4 Li and 1 Be (Be–F–Be 124°). That count leaves out N.", "The formation energy is relative to bcc Li, hcp Be, N₂ molecules, H₂ molecules and F₂ molecules.", "No moments survive from a start with parallel spins.", "The band gap is direct, at Γ. The valence bands are as high at the zone-boundary point k = (0, 0.5, 0.5), to within 0.01 eV. Here k is in the reciprocal axes of the conventional cell."]}, "run_times": {"relaxation_and_ground_state": ["The learned potential PET-MAD, first guess at the structure, which DFT may not use (64 atoms): 32 s on 4 vCPUs (AMD EPYC).", "r²SCAN single point, 2 runs (64 atoms, 16 k-points, spin-polarised): 8 to 13 s each on 16 vCPUs (AMD EPYC).", "r²SCAN relaxation, 4 runs (64 atoms): from 10 s (12 k-points, 3 steps) to 23 s (72 k-points, 2 steps) on 16 vCPUs, summing to 71 s.", "r²SCAN single point with band energies, 2 runs (64 atoms, 16 k-points): 10 s (bands at 12 k-points) and 20 s (bands at 47 k-points) on 16 vCPUs (AMD EPYC).", "Together these used 35 vCPU-minutes."]}}